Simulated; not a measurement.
{"formula": "NiFeTeO6", "space_group": "P4_2nm", "property": "lattice thermal conductivity", "of": {"temperature_K": 300}, "method": {"name": "the phonons' Boltzmann equation with three-phonon, four-phonon and isotope scattering but none by spins, and wave-like tunnelling between branches, on forces from r²SCAN+U", "program": "The DFT code, phono3py 4.13 and FourPhonon 1.3, with our own scripts for the force constants", "known_error": "In our test of r²SCAN near 300 K on 44 crystals that are bonded in three dimensions, it lay typically 13% above single crystals' measured values and 50% above polycrystals', and one in ten was off by a factor of 2. None of those was a metal or a magnet, or held hydrogen."}, "notes": ["The conductivity is a mean over directions, for the perfect lattice as it is at 0 K, whether or not that survives to this temperature.", "The force constants were fitted to the forces in 40 randomly displaced supercells, without the long-range forces of Born charges, for which the crystal's gap in r²SCAN+U is too narrow.", "The forces are those of the antiferromagnetic state that was calculated, at 0 K. Heat that the spins carry is left out, and so is their scattering of phonons. That scattering would lower the lattice's part, above all where the spins are disordered. In our test at 300 K, MnF₂, MnO and MnTe, and NiO and Fe₂O₃ with a U, came out at 0.7 to 1.4 times their measured conductivities, but Cr₂O₃ at 3.4 times.", "The strongest bonds set the cubic forces' share, which says little of a loosely held atom.", "The carriers' medians are weighted by the heat that each mode carries, and that of the free path needn't be the product of the other two. These medians follow whichever modes still carry the heat, so more scattering can raise them.", "Branches are counted from the lowest at each wavevector.", "The phonons' mesh has 405 wavevectors, and a listed mode's share of the heat is that of all its equivalent wavevectors together. The modes nearest Γ also stand for the longer waves that the mesh misses, so their shares, and those of the lowest frequencies, depend on the mesh.", "Tunnelling between branches is in the conductivity, and is left out of the shares of the heat and of the medians.", "The crystal is taken as perfectly ordered, and any mixing of its elements on one kind of site, as in a solid solution, would usually lower the conductivity, and greatly if their masses differ widely.", "The heat capacity and the diffusivity too are the vibrations' alone.", "Wavevectors q are in the reciprocal axes of the conventional cell.", "The values leave out spin–orbit coupling.", "The remaining notes are on the crystal's structure and ground state.", "In our tests on oxides, the gap in r²SCAN with a U missed measured ones by 0.5 eV on average, and was about as often too wide as too narrow.", "r²SCAN+U can choose the wrong magnetic order, or give one to a crystal that really has none."], "caution": "The crystal's structure or ground state is in some doubt; see the notes after the results.", "structure": {"cell": {"a": 4.607, "c": 8.942}, "sites": [["Ni", "2a", 0, 0, 0], ["Fe", "2a", 0, 0, 0.3323], ["Te", "2a", 0, 0, 0.665], ["O", "4c", 0.1914, 0.1914, 0.5043], ["O", "4c", 0.1893, 0.1893, 0.8325], ["O", "4c", 0.1991, 0.1991, 0.1667]], "relaxed_in": "r²SCAN+U (U = 2.4 eV on Ni and 2.5 eV on Fe)", "starting_structure": "a calculated one from the Alexandria database"}, "values": {"conductivity_W_per_m_K": 13, "conductivity_by_axis_W_per_m_K": {"a": 12, "b": 12, "c": 14}, "isotopically_pure_conductivity_W_per_m_K": 13, "conductivity_in_100_nm_grains_W_per_m_K": 8.5, "conductivity_by_axis_within_one_100_nm_grain_W_per_m_K": {"a": 8.2, "b": 8.2, "c": 8.9}, "frequency_below_which_heat_is_carried_in_100_nm_grains_cm-1": {"50%": 112, "90%": 257}, "percent_of_heat_by_the_lowest_three_branches_in_100_nm_grains": 59, "lattice_thermal_diffusivity_mm2_per_s": 4.4, "isochoric_heat_capacity_MJ_per_m3_K": 2.93, "heat_carriers": {"median_free_path_nm": 39, "median_speed_km_per_s": 3.5, "median_lifetime_ps": 9.7, "percent_of_heat_capacity_that_carries_half_the_heat": 1.5}, "frequency_below_which_heat_is_carried_cm-1": {"50%": 92, "90%": 204}, "percent_of_heat_by_frequency_cm-1": {"0 to 50": 16, "50 to 100": 39, "100 to 150": 26, "150 to 200": 8, "200 to 250": 4, "250 to 300": 3, "over 300": 4}, "percent_of_heat_by_branch": {"1": 31, "2": 18, "3": 21, "4": 5, "5": 8, "6": 2, "7 to 54": 15}, "modes_that_carry_the_most_heat": [{"branch": 3, "at": "q = (1/9, 0, 1/5)", "equivalent_wavevectors": 8, "frequency_cm-1": 77, "speed_km_per_s": 6.9, "lifetime_ps": 18, "percent_of_heat": 4.6}, {"branch": 3, "at": "q = (0, 0, 1/5)", "equivalent_wavevectors": 2, "frequency_cm-1": 61, "speed_km_per_s": 8.0, "lifetime_ps": 45, "percent_of_heat": 4.2}, {"branch": 3, "at": "q = (1/9, 0, 0)", "equivalent_wavevectors": 4, "frequency_cm-1": 50, "speed_km_per_s": 6.2, "lifetime_ps": 30, "percent_of_heat": 3.7}, {"branch": 1, "at": "q = (1/9, 1/9, 0)", "equivalent_wavevectors": 4, "frequency_cm-1": 30, "speed_km_per_s": 2.7, "lifetime_ps": 140, "percent_of_heat": 2.9}, {"branch": 1, "at": "q = (1/9, 0, 1/5)", "equivalent_wavevectors": 8, "frequency_cm-1": 41, "speed_km_per_s": 3.7, "lifetime_ps": 34, "percent_of_heat": 2.4}, {"branch": 1, "at": "q = (1/9, 0, 0)", "equivalent_wavevectors": 4, "frequency_cm-1": 29, "speed_km_per_s": 3.6, "lifetime_ps": 58, "percent_of_heat": 2.4}, {"branch": 1, "at": "q = (2/9, 1/9, 1/5)", "equivalent_wavevectors": 16, "frequency_cm-1": 63, "speed_km_per_s": 4.0, "lifetime_ps": 17, "percent_of_heat": 2.1}, {"branch": 1, "at": "q = (1/9, 1/9, 1/5)", "equivalent_wavevectors": 8, "frequency_cm-1": 40, "speed_km_per_s": 3.0, "lifetime_ps": 42, "percent_of_heat": 1.9}], "heat_capacity_weighted_anharmonic_linewidth_percent_of_frequency": 1.2, "cubic_forces_at_classical_thermal_displacements_percent_of_harmonic": 15, "four_phonon_percent_of_heat_carrying_phonons_scattering": 3, "tunnelling_percent_of_conductivity": 3}, "ground_state": {"method": "r²SCAN+U", "program": "dft", "energy_above_hull_meV_per_atom": 49, "magnetic_order": "antiferromagnetic", "kind_of_order_is_decided_in_this_method": false}, "notes_on_the_results": {"notes": ["The conductivity would be 3% higher without four-phonon scattering, and 1% higher in the relaxation-time approximation.", "Our own correction for the longest sound waves, which phono3py's mesh samples poorly, gives 12% of the conductivity.", "The grains' walls are taken to scatter every phonon. The conductivity in grains includes 0.37 W/(m K) of tunnelling, which was calculated again with the walls' scattering added to the modes' widths. The values by axis within one grain include tunnelling.", "By the fitted force constants, the lowest optical mode at Γ is 113 cm⁻¹, moving the atoms mostly perpendicular to c, with 55% of its kinetic energy on Te, 28% on Fe and 16% on O; and the lowest mode of the waves that double the cell, at Z, is 60 cm⁻¹, moving the atoms mostly perpendicular to c, with 41% of its kinetic energy on Te, 26% on O, 18% on Fe and 16% on Ni. A mode can be low because its atoms are heavy, so these shares needn't show which atom is held most loosely.", "A separate calculation of its harmonic spectrum, by frozen waves, found no imaginary mode at its own wavevectors.", "The remaining notes are on the crystal's structure and ground state.", "The ground state's band edges weren't searched for again with spin–orbit coupling, so its gap with that may be too wide."]}, "run_times": {"this_property": ["Drawing of randomly displaced supercells: 3 s on 4 vCPUs (AMD EPYC).", "r²SCAN+U single point, 42 runs (spin-polarised): from 2.9 min (108 atoms, 18 k-points) to 16 min (180 atoms, 16 k-points) on 16 vCPUs, summing to 5.1 h.", "r²SCAN+U single point, 2 runs (180 atoms, 48 k-points, spin-polarised): 21 to 24 min each on 32 vCPUs (Intel Xeon).", "phono3py and FourPhonon, phonon Boltzmann transport with three-phonon scattering and randomly sampled four-phonon processes, after a fit of force constants to given forces (18 atoms, 405 three-phonon q-points): 3.2 min on 16 vCPUs (Intel Xeon).", "Together these used 107 vCPU-hours."]}}